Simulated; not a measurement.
{"formula": "Sc4Ni2IrCu", "space_group": "R-3m", "property": "surface energy and work function", "of": {"face": "(1 0 -1 1)", "termination": "half a plane of Cu, with Sc at 0.48 Å beneath it as cut"}, "method": {"name": "r²SCAN on a slab", "program": "dft", "known_error": "In our r²SCAN tests, work functions were 0.2 eV too low on average and up to 0.7 (37 faces of 16 crystals), and five elements' mean surface energies within 21% of measurement; compounds' are untested."}, "notes": ["The slab has no spin, so any moment that Ni would take up at the face is left out.", "The surface stress is rough: in our test on one face of a metal, it went from 0.8 to 1.9 N/m with the mesh and the thickness.", "The cut leaves half of one plane on each side, and a face that ends in a whole plane can have very different values.", "The cut breaks 17.7 Sc–Ni (2.75 to 2.76 Å), 14.8 Sc–Sc (3.18 to 3.21 Å), 11.8 Sc–Cu (2.77 to 2.78 Å), 8.9 Ni–Cu (3.21 Å), 5.9 Ni–Ir (3.17 Å) and 5.9 Sc–Ir (2.76 Å) bonds per nm², for the two new faces together.", "The slab is bare and stoichiometric. A learned potential (PET-OMat) chose its cut and starting positions, from which r²SCAN relaxed it. A reconstruction may have been missed, and no other thickness was tried.", "The values leave out spin–orbit coupling."], "values": {"surface_energy_J_per_m2": 1.71, "work_function_eV": 3.26, "tensile_surface_stress_averaged_over_directions_N_per_m": 1.4, "outer_atoms_move_out_from_slab_middle_A": {"Cu": -0.2}}, "structure": {"cell": {"a": 4.504, "c": 22.176}, "sites": [["Sc", "6c", 0, 0, 0.1241], ["Sc", "6c", 0, 0, 0.3747], ["Ni", "6c", 0, 0, 0.2516], ["Ir", "3a", 0, 0, 0], ["Cu", "3b", 0, 0, 0.5]], "relaxed_in": "r²SCAN", "starting_structure": "a calculated one from the Alexandria database", "slab": {"atoms": 48, "thickness_A": 11.5, "surface_cell": {"a": 4.5, "b": 15.01, "gamma": 90.0}}}, "ground_state": {"method": "r²SCAN", "program": "dft", "energy_above_hull_meV_per_atom": 2, "magnetic_order": "none"}, "notes_on_the_results": {"notes": ["Another cut of this face gives 1.72 J/m², as the mean of its two sides."]}, "run_times": {"this_property": ["The learned potential PET-OMat, first guess at the structure, which DFT may not use (8 atoms): 8 s on 4 vCPUs (Intel Xeon).", "The learned potential PET-OMat, screening and relaxations of candidate slabs, 3 runs (at most 112 atoms): from 25 s (1 face) to 2.3 min (15 faces) on 16 vCPUs (Intel Xeon), summing to 3.3 min.", "r²SCAN relaxation in a fixed cell, 5 runs (cell with vacuum): from 9 s (16 atoms, 64 k-points, 5 steps) to 79 s (40 atoms, 25 k-points, 5 steps) on 16 vCPUs, summing to 3.7 min.", "r²SCAN single point, 6 runs: from 35 s (16 atoms, 756 k-points) to 2.1 min (48 atoms, 48 k-points, cell with vacuum) on 16 vCPUs, summing to 5.9 min.", "r²SCAN single point, 4 runs: from 60 s (16 atoms, 144 k-points, cell with vacuum) to 2.6 min (8 atoms, 1,428 k-points) on 4 vCPUs (Intel Xeon), summing to 7.7 min.", "Together these used 4.0 vCPU-hours.", "These runs were for 5 cuts of its faces together."]}}